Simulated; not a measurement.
{"property": "binding energies and charge levels of a defect pair", "host": "monoclinic HfO₂", "formula": "HfO2", "space_group": "P2_1/c", "defect": "Lu on a site of Hf next to a vacancy of O", "symbol": "Lu_Hf–v_O", "method": "The defects' values and the gaps are calculated by DFT, and not measured. The main ones are the hybrid HSE06's, with PBE0's and r²SCAN's beside them where those were obtained. The program is the DFT code, a plane-wave PAW code, at 420 eV, with one mean-value k-point in each supercell. In every functional the cell is held at r²SCAN's lattice, and the host's sites and the distances between them are r²SCAN's. At each charge r²SCAN relaxed many starts in the small cell (sites, bonds made or broken, spins and random moves), and the best of those in the main cell. HSE06 then relaxed the best few at the charges that might be stable, with further starts where a carrier might settle on one atom. PBE0, whose gap is wider, relaxed HSE06's lowest states again. Charged cells have Kumagai and Oba's correction (Phys. Rev. B 89, 195205), by our own code, with the static permittivity. Band edges are the perfect crystal's in the same functional, a hybrid's from a coarse mesh plus r²SCAN's change to a fine one, and they aren't shifted to the measured gap. As a check of the size, r²SCAN's lowest structures were relaxed again in the large cell. There is no spin–orbit coupling, dispersion term or vibrational energy. Each run's spin is collinear and fixed. Open shells with no net spin were tried only on dangling bonds in a covalent crystal, or where some moments had turned over by themselves. Holes on separate anions were mostly tried only with parallel spins, so their net spin is undecided.", "known_error": "Against 60 measured levels of pairs, most of them in Si and none a deep one in an oxide, this method's HSE06 missed by 0.09 eV on average and by at most 0.42, so close levels or spins may be in the wrong order, and 14 of the 60 came out metastable or at or beyond a band's edge. Against 18 measured binding energies HSE06 missed by 0.21 eV on average and by at most 0.74, nearly always binding too strongly. Other functionals' values weren't checked against measurements. Levels in wide-gap oxides and nitrides are probably less sure, since they move with the share of exact exchange. The large cell moved about 95% of r²SCAN's levels and bindings by 0.09 eV or less, though it tends to move a layered host's further. Searching 61 defects again, with three times the random moves, found a lower state in HSE06 for 5 of them, by 0.2 to 0.5 eV, and at 7 of 183 stable charges.", "definitions": "The two parts are nearest neighbours of their kinds of site, and an interstitial lies beside its partner or on an atom beside it. A binding energy is the separate parts' energy less the pair's, so it's positive where they attract. At a fixed charge the parts share it in the cheapest way that their counted states allow, which may leave a hole (h⁺) or an electron (e⁻) to the crystal. At a given Fermi level each has its own stable charge, and electrons come and go at that level. A neutral defect is the lowest of its neutral state and its charged ones with their carriers given to the crystal, at the band's edge or self-trapped. Each charge has the lowest sites, shape and spin that were found for it, so a level may join states on unlike sites. Levels are thermodynamic. Stable charges, structures and unlabelled values are HSE06's. A level at or just beyond an edge is of a localised state, and may lie inside the real gap, above all where HSE06's is too narrow. Another functional's values are for the same charges, from its own valence band, and may lie outside its own gap. They're left out where no such state was obtained in it, or its lowest isn't counted. A state isn't counted if a carrier has over 30% of its weight spread on the far half of the atoms, so shallow, hydrogen-like levels are missing, and such a donor or acceptor shows as charged across the gap. Nor is one in which the host breaks down at an extreme charge, by joining its anions with more holes than the parts bring or by further atoms leaving their sites, though most that have a milder charge's shape do count, as do most pairs with v_O at +2. Such states weren't searched in full. A state's energy is its cell's less the perfect cell's, with its electrons exchanged at the valence band's top and no reservoir for its atoms. Its nearest atoms are in Å from its middle. An atom's moment is the spin in its share of the cell, which can be a neighbour's dangling bond's. A small v is a vacancy.", "notes_with_values_in_HSE06_unless_they_name_another_method": ["Some of these results are doubtful; see the notes after them."], "band_gap_eV": {"HSE06": 5.69, "PBE0": 6.45, "r2SCAN": 4.59}, "binding_energies": {"at_fixed_charge": [{"reaction": "Lu_Hf(-1) + v_O(+2) → Lu_Hf–v_O(+1)", "binding_eV": {"HSE06": 0.77, "PBE0": 0.77, "r2SCAN": 0.74, "r2SCAN_in_the_large_cell": 0.76}}, {"reaction": "Lu_Hf(-1) + v_O(+1) → Lu_Hf–v_O(0)", "binding_eV": {"HSE06": 0.5, "PBE0": 0.5, "r2SCAN": 0.48, "r2SCAN_in_the_large_cell": 0.49}}, {"reaction": "Lu_Hf(-1) + v_O(0) → Lu_Hf–v_O(-1)", "binding_eV": {"HSE06": 0.0, "PBE0": 0.0, "r2SCAN": 0.0, "r2SCAN_in_the_large_cell": 0.0}}, {"reaction": "Lu_Hf(-1) + v_O(-1) → Lu_Hf–v_O(-2)", "binding_eV": {"HSE06": -0.27, "PBE0": -0.27, "r2SCAN": -0.28, "r2SCAN_in_the_large_cell": -0.28}}], "by_fermi_level_in_HSE06": [{"fermi_level": "the host's own trapped hole's", "reaction": "Lu_Hf(+1) + v_O(+2) + 2 e⁻ → Lu_Hf–v_O(+1)", "doubt": "Undecided, since in HSE06 it would move by -0.8 eV with the rearranged states that aren't counted.", "binding_eV": {"HSE06": 0.25}}, {"fermi_level": "mid-gap", "reaction": "Lu_Hf(-1) + v_O(+2) → Lu_Hf–v_O(+1)", "binding_eV": {"HSE06": 0.77}}, {"fermi_level": "the conduction band's bottom", "reaction": "Lu_Hf(-1) + v_O(-2) → Lu_Hf–v_O(-2) + e⁻", "binding_eV": {"HSE06": -0.32}}], "between_neutral_defects_in_HSE06": {"binding_eV": {"HSE06": 4.03}, "with_their_carriers_in_the_crystal": []}, "further_apart_in_r2SCAN": {"charge": 1, "about": "Some pairings beyond nearest neighbours, on the nearest pair's kinds of site, each relaxed once at its spin, with no search. A negative energy means that it's bound more strongly.", "pairings": [{"sites_apart_Å": 3.57, "energy_above_the_nearest_pair_eV": {"r2SCAN": 0.3}}, {"sites_apart_Å": 3.73, "energy_above_the_nearest_pair_eV": {"r2SCAN": 0.43}}, {"sites_apart_Å": 3.92, "energy_above_the_nearest_pair_eV": {"r2SCAN": 0.35}}, {"sites_apart_Å": 4.28, "energy_above_the_nearest_pair_eV": {"r2SCAN": 0.41}}, {"sites_apart_Å": 4.52, "energy_above_the_nearest_pair_eV": {"r2SCAN": 0.38}}, {"sites_apart_Å": 4.77, "energy_above_the_nearest_pair_eV": {"r2SCAN": 0.36}}, {"sites_apart_Å": 4.87, "energy_above_the_nearest_pair_eV": {"r2SCAN": 0.43}}, {"sites_apart_Å": 4.98, "energy_above_the_nearest_pair_eV": {"r2SCAN": 0.42}}]}}, "stable_charges_in_HSE06": [1, 0, -1, -2], "charge_transition_levels": [{"transition": "(+1/0)", "above_valence_band_eV": {"HSE06": 3.9, "PBE0": 4.28, "r2SCAN": 3.11, "r2SCAN_in_the_large_cell": 3.11}, "below_conduction_band_in_HSE06_eV": 1.78}, {"transition": "(0/-1)", "above_valence_band_eV": {"HSE06": 4.51, "PBE0": 4.9, "r2SCAN": 3.78, "r2SCAN_in_the_large_cell": 3.79}, "below_conduction_band_in_HSE06_eV": 1.17}, {"transition": "(-1/-2)", "above_valence_band_eV": {"HSE06": 5.59, "PBE0": 5.99, "r2SCAN": 4.74, "r2SCAN_in_the_large_cell": 4.75}, "below_conduction_band_in_HSE06_eV": 0.09}], "levels_at_or_just_beyond_an_edge_in_HSE06": [{"transition": "(-2/-3)", "above_valence_band_eV": {"HSE06": 5.79, "PBE0": 6.19, "r2SCAN": 4.95, "r2SCAN_in_the_large_cell": 4.94}, "below_conduction_band_in_HSE06_eV": -0.1, "below_conduction_band_in_PBE0_eV": 0.26}], "parts_alone": {"Lu_Hf": {"stable_charges_in_HSE06": [1, 0, -1], "charge_transition_levels": [{"transition": "(+1/0)", "above_valence_band_eV": {"HSE06": 0.24, "PBE0": 0.62}, "below_conduction_band_in_HSE06_eV": 5.45}, {"transition": "(0/-1)", "above_valence_band_eV": {"HSE06": 0.49, "PBE0": 0.87}, "below_conduction_band_in_HSE06_eV": 5.2}]}, "v_O": {"stable_charges_in_HSE06": [2, 1, 0, -1, -2], "charge_transition_levels": [{"transition": "(+2/+1)", "above_valence_band_eV": {"HSE06": 3.63, "PBE0": 4.01, "r2SCAN": 2.85, "r2SCAN_in_the_large_cell": 2.85}, "below_conduction_band_in_HSE06_eV": 2.05}, {"transition": "(+1/0)", "above_valence_band_eV": {"HSE06": 4.02, "PBE0": 4.4, "r2SCAN": 3.3, "r2SCAN_in_the_large_cell": 3.3}, "below_conduction_band_in_HSE06_eV": 1.67}, {"transition": "(0/-1)", "above_valence_band_eV": {"HSE06": 5.32, "PBE0": 5.72, "r2SCAN": 4.47, "r2SCAN_in_the_large_cell": 4.47}, "below_conduction_band_in_HSE06_eV": 0.37}, {"transition": "(-1/-2)", "above_valence_band_eV": {"HSE06": 5.64, "PBE0": 6.05, "r2SCAN": 4.76, "r2SCAN_in_the_large_cell": 4.76}, "below_conduction_band_in_HSE06_eV": 0.05}]}}, "states": [{"method": "HSE06", "charge": 1, "stable_for_fermi_levels_eV": [0.0, 3.9], "net_spin_μB": 0, "structure": "One Lu lies on a 7-fold site of Hf, with 6 O at 2.13 to 2.28 Å. A 3-fold site of O is empty, 2.20 Å from the Lu.", "energy_eV": {"HSE06": 1555.922}, "of_which_Kumagai_Oba_correction_eV": 0.016, "nearest_atoms": ["Lu -0.93 0.56 -0.16", "O 0.46 1.98 -0.90", "O 2.87 -0.99 0.94", "O -2.42 1.69 0.91", "O -1.51 -0.99 -1.58", "O 0.01 1.14 1.75", "O -1.98 1.62 -1.80", "Hf 2.22 -2.24 -0.65", "O -1.91 -1.07 1.10", "Hf 1.70 0.20 2.22", "O 1.26 -1.23 -2.22", "O 0.37 -3.03 -0.73", "O 0.52 -1.40 2.70", "O 2.73 1.65 0.89"], "next_state_found": {"method": "HSE06", "higher_by_eV": {"HSE06": 0.08}, "net_spin_μB": 0, "structure": "One Lu lies on a 7-fold site of Hf, with 6 O at 2.12 to 2.25 Å. A 3-fold site of O is empty, 2.23 Å from the Lu."}}, {"method": "HSE06", "charge": 0, "stable_for_fermi_levels_eV": [3.9, 4.51], "net_spin_μB": 1, "structure": "One Lu lies on a 7-fold site of Hf, with 6 O at 2.12 to 2.26 Å. A 3-fold site of O is empty, 2.10 Å from the Lu. Its largest moments, in μB, are 0.29 on Hf, 0.21 on Hf and 0.15 on Lu.", "energy_eV": {"HSE06": 1559.824}, "of_which_Kumagai_Oba_correction_eV": 0, "nearest_atoms": ["Lu -0.60 -0.78 0.36", "O 1.26 -1.77 0.61", "Hf 2.40 1.90 -0.08", "O 0.25 0.03 2.23", "O -1.28 -2.27 -1.12", "Hf -0.17 1.48 -2.33", "O -1.70 -2.31 1.57", "O -2.20 0.43 1.38", "O -1.62 0.36 -1.30", "O 1.57 2.49 -1.93", "O 1.01 -0.08 -2.92", "O 1.12 3.29 0.65", "O -1.21 2.98 -1.07", "O 2.98 0.41 1.32", "O 3.39 0.32 -1.28"], "next_state_found": {"method": "HSE06", "higher_by_eV": {"HSE06": 0.05}, "net_spin_μB": 1, "structure": "One Lu lies on a 7-fold site of Hf, with 6 O at 2.13 to 2.29 Å. A 3-fold site of O is empty, 2.06 Å from the Lu. Its largest moments, in μB, are 0.24 on Hf, 0.20 on Hf and 0.19 on Lu."}}, {"method": "HSE06", "charge": -1, "stable_for_fermi_levels_eV": [4.51, 5.59], "net_spin_μB": 0, "structure": "One Lu lies on a 7-fold site of Hf, with 6 O at 2.14 to 2.29 Å. A 4-fold site of O is empty, 2.08 Å from the Lu.", "energy_eV": {"HSE06": 1564.339}, "of_which_Kumagai_Oba_correction_eV": 0.168, "nearest_atoms": ["Lu 0.31 0.71 0.69", "O 2.14 -0.36 1.04", "O 1.53 2.34 -0.03", "Hf -1.89 -1.83 0.28", "Hf 0.75 -2.25 -1.88", "Hf -1.47 0.33 -2.31", "O 1.09 1.42 2.68", "O -1.30 1.91 1.75", "O -0.81 -0.86 1.92", "O -0.83 1.81 -0.96", "O -2.64 -1.16 -1.60", "O 0.11 -0.77 -3.26", "O -0.81 -3.37 -0.91", "O 1.51 -2.92 0.00", "O 2.46 -1.15 -1.59"], "next_state_found": {"method": "HSE06", "higher_by_eV": {"HSE06": 0.16}, "net_spin_μB": 0, "structure": "One Lu lies on a 7-fold site of Hf, with 6 O at 2.14 to 2.31 Å. A 4-fold site of O is empty, 2.15 Å from the Lu."}}, {"method": "HSE06", "charge": -2, "stable_for_fermi_levels_eV": [5.59, 5.69], "net_spin_μB": 1, "structure": "One Lu lies on a 7-fold site of Hf, with 6 O at 2.14 to 2.39 Å. A 3-fold site of O is empty, 1.94 Å from the Lu. Its largest moments, in μB, are 0.37 on Hf.", "energy_eV": {"HSE06": 1569.931}, "of_which_Kumagai_Oba_correction_eV": 0.483, "nearest_atoms": ["Lu -0.82 0.50 -0.14", "Hf 1.94 -1.87 -0.50", "Hf 1.55 0.11 2.02", "O 0.29 2.17 -0.88", "O -0.11 1.22 1.81", "O -1.62 -0.96 -1.61", "O -2.50 1.71 0.88", "O -2.05 -1.04 1.09", "O -2.07 1.65 -1.82", "O 3.18 -0.96 1.10", "O 1.21 -1.33 -2.41", "O 0.22 -3.04 -0.81", "O 0.36 -1.34 2.81"], "next_state_found": {"method": "HSE06", "higher_by_eV": {"HSE06": 0.08}, "net_spin_μB": 1, "structure": "One Lu lies on a 7-fold site of Hf, with 6 O at 2.16 to 2.30 Å. A 4-fold site of O is empty, 2.03 Å from the Lu. Its largest moments, in μB, are 0.34 on Hf and 0.14 on Hf."}}, {"method": "HSE06", "charge": -3, "stable_for_fermi_levels_eV": null, "net_spin_μB": 0, "structure": "One Lu lies on a 7-fold site of Hf, with 6 O at 2.14 to 2.37 Å. A 4-fold site of O is empty, 2.19 Å from the Lu.", "energy_eV": {"HSE06": 1575.718}, "of_which_Kumagai_Oba_correction_eV": 1.012}, {"method": "HSE06", "charge": -4, "stable_for_fermi_levels_eV": null, "net_spin_μB": 1, "structure": "One Lu lies on a 7-fold site of Hf, with 6 O at 2.15 to 2.37 Å. A 4-fold site of O is empty, 2.16 Å from the Lu. Its largest moments, in μB, are 0.27 on Hf and 0.19 on Hf.", "energy_eV": {"HSE06": 1581.742}, "of_which_Kumagai_Oba_correction_eV": 1.684}, {"method": "HSE06", "charge": -5, "stable_for_fermi_levels_eV": null, "net_spin_μB": 0, "structure": "One Lu lies on a 7-fold site of Hf, with 6 O at 2.16 to 2.38 Å. A 4-fold site of O is empty, 2.14 Å from the Lu.", "energy_eV": {"HSE06": 1588.086}, "of_which_Kumagai_Oba_correction_eV": 2.514}], "search": {"charges_tried": [-5, -4, -3, -2, -1, 0, 1, 2], "r2SCAN_relaxations_in_the_small_cell": 415, "r2SCAN_relaxations_in_the_main_cell": 32, "HSE06_relaxations": 22}, "host_crystal": {"lattice": "relaxed in r²SCAN", "primitive_cell_Å": ["5.1140 0.0000 -0.0063", "0.0000 5.1815 0.0000", "-0.8642 0.0000 5.2243"], "atoms_Å": ["Hf 0.8923 0.2168 1.5230", "Hf 3.3574 4.9648 3.6950", "Hf 3.7896 2.8075 1.0828", "Hf 0.4602 2.3740 4.1351", "O -0.1845 3.8465 2.7241", "O 4.4343 1.3350 2.4938", "O 4.0022 1.2557 5.1060", "O 0.2476 3.9258 0.1120", "O 1.6318 0.8613 3.4243", "O 2.6180 4.3202 1.7937", "O 2.1859 3.4521 4.4058", "O 2.0639 1.7294 0.8121"], "static_permittivity_in_r2SCAN_xx_yy_zz": [19.8, 18.3, 15.0], "supercells": {"small": {"atoms": 96, "nearest_image_Å": 10.6}, "main": {"atoms": 144, "nearest_image_Å": 12.4, "matrix": [[-1, 2, -1], [1, 2, 1], [2, -1, -1]], "k_point": [0.23, -0.23, -0.208]}, "large": {"atoms": 288, "nearest_image_Å": 15.9}}}, "notes_on_the_results": {"notes_with_values_in_HSE06_unless_they_name_another_method": ["Lu_Hf–v_O(-3) has another spin within 0.1 eV, so its spin is undecided.", "Lu_Hf(+2) has a state in which atoms of the host have joined or left their sites to take the further holes, which isn't counted. It would lie under the less positive charges for a Fermi level below 0.54 eV.", "v_O(-2) has another spin within 0.1 eV, so its spin is undecided.", "In HSE06 the host traps a hole by itself, 0.10 eV from the band's edge, so a further one that a defect holds no more than 0.05 eV deeper isn't counted."]}, "run_times": ["search of many r²SCAN relaxations, four at a time, in the small cell, 12 runs (95 to 96 atoms): 1,822 to 4,628 s each on 16 vCPUs (AMD EPYC).", "r²SCAN relaxation, in the main cell, 41 runs: 72 to 443 s each on 8 vCPUs (AMD EPYC, Intel Xeon).", "HSE06 band edges, in the primitive cell (12 atoms): 17 s on 32 vCPUs (AMD EPYC).", "r²SCAN band edges, in the primitive cell, 2 runs (12 atoms): 8 to 42 s each on 32 vCPUs (AMD EPYC).", "HSE06 relaxation, in the main cell, 23 runs: 7 to 24 s each on one H100.", "r²SCAN relaxation, in the large cell: 94 s on 32 vCPUs (AMD EPYC).", "r²SCAN relaxation, in the large cell, 5 runs: 7 to 14 s each on one H100.", "PBE0 relaxation, in the main cell, 7 runs: 6 to 15 s each on one H100.", "PBE0 band edges, in the primitive cell (12 atoms): 15 s on 32 vCPUs (AMD EPYC)."]}